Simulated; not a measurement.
{"formula": "Be2Ge2AsP3", "space_group": "C2", "property": "refractive index and optical absorption", "method": {"name": "r²SCAN by independent particles, moved to HSE06's gap, without excitons, local fields, phonons or spin–orbit coupling", "program": "dft", "known_error": "In our tests on 54 crystals with direct gaps over 1.2 eV, it missed the refractive index measured below the gap by 3% on average, while Abbe numbers were about a quarter too high, and absorption near the edge was often only half the measured."}, "notes": ["The onsets share the error of HSE06's gap. In our tests on 150 semiconductors to which it gave 1 to 4 eV, HSE06 missed the measured gap by 0.3 eV on average, and was up to about 1 eV too narrow in ionic ones.", "Coordinates of k are in the reciprocal axes of the conventional cell."], "caution": "Some of these results are doubtful; see the notes after them.", "values": {"refractive_index_at_long_wavelengths": 3.1, "electronic_permittivity": 9.59, "refractive_index_at_589_nm": 3.42, "refractive_index_at_589_nm_by_polarisation": {"at 52° from a": 3.37, "along b": 3.44, "at 25° from c": 3.46}, "birefringence_at_long_wavelengths": 0.052, "birefringence_at_589_nm": 0.085, "abbe_number": null, "onset_of_direct_absorption_at_1_per_μm_eV": 2.74, "onset_above_band_gap_eV": 1.25, "onset_of_direct_absorption_at_10_per_μm_eV": 3.07, "direct_absorption_at_589_nm_per_μm": 0.036, "efficiency_of_an_ideal_solar_cell_0.5_μm_thick_by_direct_absorption_percent": 5.1}, "structure": {"cell": {"a": 11.728, "b": 5.24, "c": 5.245, "beta": 116.52}, "sites": [["Be", "4c", 0.1283, 0, 0.87], ["Ge", "4c", 0.1265, 0.5129, 0.3815], ["As", "2a", 0, 0.2268, 0], ["P", "2b", 0, 0.7833, 0.5], ["P", "4c", 0.25, 0.2571, 0.7737]], "relaxed_in": "r²SCAN", "starting_structure": "a calculated one from the Open Quantum Materials Database"}, "ground_state": {"method": "r²SCAN", "program": "dft", "energy_above_hull_meV_per_atom": 4, "magnetic_order": "none"}, "notes_on_the_results": {"notes": ["Every transition is moved up by 0.37 eV, which makes the least direct gap 1.81 eV, as in HSE06. The band gap in HSE06 is 1.48 eV, and without phonons nothing is absorbed between the two.", "The transition across r²SCAN's least direct gap, at a point near k = (0.06, 0, 0.01), is weak: its Kane energy 2|p|²/m is 0.01 eV, as a mean over polarisations. The first transition at that point whose mean Kane energy is 1 eV or more lies 1.33 eV higher.", "Direct absorption that is under 1 per μm, but can still matter in a thick piece, begins at the least direct gap of 1.81 eV.", "The polarisations' onsets lie close together: their spread, from where one reaches 1 per μm to where all do, is 0.08 eV.", "Up to 9 eV, the mean ε₂, smoothed, has a peak of 20 at 5.1 eV.", "Light of 589 nm lies above the direct gap, so the index there is the real part of a complex one, which we haven't tested and which can change fast with the wavelength. The mean index rises by 0.3349 from 656 to 486 nm, for an Abbe number of 7.2, which doesn't count, since the crystal absorbs at or near those wavelengths.", "Sunlight (AM1.5G) offers 29.5 mA/cm² above the band gap of 1.48 eV, of which a film 500 nm thick on a mirror, with no reflection at its front, absorbs 4.9. With only the radiative loss of a perfect absorber with that gap, a film's efficiency would be 5.1%. That counts only direct absorption. With so indirect a gap a real film also absorbs with a phonon's help, as silicon does, and could be far more efficient.", "The remaining notes are on the crystal's structure and ground state.", "At its size, the gap in r²SCAN is typically 20 to 40% too narrow, by our tests, and can be under half the real one."]}, "run_times": {"this_property": ["HSE06 single point with band energies (8 atoms, 5×5×5 k-mesh, bands at 3 k-points): 89 s on 16 vCPUs (AMD EPYC).", "r²SCAN single point with independent-particle optics, 2 runs (8 atoms, 128 k-points): 14 s (1 k-point for the optics, 12 empty bands) and 7.2 min (30 empty bands) on 4 vCPUs (AMD EPYC).", "Together these used 54 vCPU-minutes."]}}